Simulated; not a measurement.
{"formula": "GdCu2Ge2", "space_group": "I4/mmm", "property": "relaxed structure and formation energy", "method": {"name": "r²SCAN", "program": "dft", "known_error": "On alloys and other crystals with few anions or none in our tests, it missed measured formation enthalpies by 0.05 eV per atom and volumes by 1.5% on average. Its competing phases and elements may have used one too. Put on one zero, their energies agreed within 0.13 meV per atom in nine of ten, but about one magnetic run in fifty ended in another state."}, "notes": ["A learned potential took the relaxation's first steps, and DFT finished it. No distortion of lower symmetry was looked for, except any that an order of spins or orbitals brings, so the crystal may be unstable against one.", "The hull is built from a list of measured and predicted phases of these elements, in the same method. Most of those were relaxed by a learned potential and then loosely by DFT, which in a few left the potential's cell as it was.", "In our tests the cohesive energies of 22 transition metals missed by 0.4 eV per atom on average, and a compound carries its elements' errors in proportion.", "The states at the Fermi level are averaged over about 0.1 eV.", "The formation energy is relative to ferromagnetic hcp Gd, fcc Cu and diamond Ge.", "The relaxed crystal is itself among the listed phases, one from the Materials Project.", "r²SCAN can choose the wrong magnetic order in a metal."], "caution": "Some of these results are doubtful; see the notes after them.", "structure": {"cell": {"a": 4.063, "c": 10.226}, "sites": [["Gd", "2a", 0, 0, 0], ["Cu", "4d", 0, 0.5, 0.25], ["Ge", "4e", 0, 0, 0.3793]], "relaxed_in": "r²SCAN", "before_relaxation": {"source": "a calculated one from the Open Quantum Materials Database", "space_group": "I4/mmm", "cell": {"a": 4.096, "c": 10.253}, "sites": [["Gd", "2a", 0, 0, 0], ["Cu", "4d", 0, 0.5, 0.25], ["Ge", "4e", 0, 0, 0.3791]]}}, "values": {"formation_energy_eV_per_atom": -0.543, "energy_above_hull_meV_per_atom": 0, "cohesive_energy_eV_per_atom": 4.46, "band_gap_eV": 0.0, "states_at_fermi_level_per_eV_per_atom": 0.23, "unenhanced_sommerfeld_coefficient_mJ_per_K2_per_mol_of_atoms": 0.55, "density_g_per_cm3": 8.45, "volume_Å3_per_atom": 16.88, "magnetic_order": "antiferromagnetic", "kind_of_order_is_decided_in_this_method": true, "net_moment_μB_per_formula_unit": 0.0, "dimensions_of_bonding": 3, "is_polar": false, "nearest_neighbours_Å": {"Cu–Ge": 2.42, "Gd–Ge": 3.13}, "neighbours": {"Gd": "8 Ge at 3.13 Å and 8 Cu at 3.27 Å", "Cu": "4 Ge at 2.42 Å, 4 Cu at 2.87 Å and 4 Gd at 3.27 Å", "Ge": "4 Cu at 2.42 Å, 1 Ge at 2.47 Å and 4 Gd at 3.13 Å"}, "lowest_mixture_of_other_formulas": [{"formula": "Gd3Cu4Ge4", "space_group": "Immm", "share_of_atoms": 0.733, "formation_energy_eV_per_atom": -0.649, "structure_is_from": "the Materials Project"}, {"formula": "Cu", "share_of_atoms": 0.133}, {"formula": "Ge", "share_of_atoms": 0.133}], "energy_above_that_mixture_meV_per_atom": -68}, "notes_on_the_results": {"notes": ["Learned potentials relaxed some other structures of this formula and put them higher, and DFT didn't calculate them, so one may still be lower. The nearest is in space group P4/nmm, and is estimated to lie about 35 meV per atom higher."]}, "run_times": {"relaxation_and_ground_state": ["r²SCAN single point, 7 runs (spin-polarised): from 7 s (5 atoms, 128 k-points) to 22 s (10 atoms, 256 k-points, light settings) on 4 vCPUs (AMD EPYC), summing to 1.8 min.", "r²SCAN single point, 2 runs (10 atoms, spin-polarised): 14 s (288 k-points, light settings) and 16 s (576 k-points) on 16 vCPUs (AMD EPYC).", "r²SCAN relaxation (5 atoms, 512 k-points, spin-polarised, 6 steps): 17 s on 4 vCPUs (AMD EPYC).", "r²SCAN single point with band energies (10 atoms, 576 k-points, bands at 432 k-points, spin-polarised): 44 s on 16 vCPUs (AMD EPYC).", "Together these used 28 vCPU-minutes."]}}